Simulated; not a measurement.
{"formula": "Pd4Cu2Au5", "space_group": "C2/m", "property": "Bader charges", "method": {"name": "r²SCAN, with Bader's analysis of the density", "program": "our DFT code", "known_error": "In our tests on over 100 crystals, our DFT code's and VASP's mean charges of an element differed by 0.01 e in the median, and by about 0.3 e at most, in perchlorates, where our DFT code's match a calculation with all the electrons."}, "notes": ["Sites are numbered by element in the order of the structure's list, and are given only where an element's atoms differ by 0.05 e or more.", "A Bader charge is not an oxidation state: in a salt it's usually smaller, and in an alloy it also counts how the atoms share the space.", "Our own script averages the atoms' charges, and gives any maximum of the density on a bond between two like atoms of a non-metal or metalloid to those atoms.", "Electrons between the atoms, as in an electride, count as an atom's unless the density has a maximum there.", "The values leave out spin–orbit coupling."], "values": {"mean_charges_e": {"Pd": -0.03, "Cu": 0.35, "Au": -0.11}, "charges_of_unlike_sites_e": {"Pd1": 0.02, "Pd2": -0.09}, "mean_basin_volumes_Å3": {"Pd": 15.6, "Cu": 11.5, "Au": 17.9}}, "structure": {"cell": {"a": 19.094, "b": 2.784, "c": 6.626, "beta": 96.55}, "sites": [["Pd", "4i", 0.2258, 0, 0.8243], ["Pd", "4i", 0.4599, 0, 0.6478], ["Cu", "4i", 0.0852, 0, 0.685], ["Au", "2a", 0, 0, 0], ["Au", "4i", 0.3196, 0, 0.5306], ["Au", "4i", 0.3688, 0, 0.9618]], "relaxed_in": "r²SCAN", "starting_structure": "a calculated one from the Alexandria database"}, "ground_state": {"method": "r²SCAN", "program": "our DFT code", "energy_above_hull_meV_per_atom": 98, "magnetic_order": "none"}, "run_times": {"this_property": ["Our DFT code, r²SCAN single point with Bader charges (11 atoms, 576 k-points): 28 s on 16 vCPUs (Intel Xeon)."]}}